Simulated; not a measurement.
{"title": "The residual resistivity of Cu (fcc) with N between the sites, 5.8 for each 100 of all its sites", "composition, at.%": {"Cu": 94.5, "N": 5.5}, "the perfect crystal": "Cu (fcc), Fm-3m (225)", "series": ["The residual resistivity of Cu (fcc) with N between the sites", "The residual resistivity of Cu (fcc) with defects, about 6 for each 100 of all the crystal's sites", "The residual resistivity of conductors with N between the sites, about 6 for each 100 of all the crystal's sites"], "method": "The Kubo–Greenwood formula, summed by our own script on the levels and velocities of plane-wave PAW DFT in VASP 6.6.1, in r²SCAN, PBEsol and LDA, all on structures that PBEsol relaxed at 520 eV on 2×2×2 k-points. Each method has one self-consistent run on each cell, on 8 other inequivalent k-points, at 400 eV, with a Gaussian smearing of 0.1 eV and the PBE PAW datasets N and Cu. The runs have no spin, and no moments were tried. A periodic cell conducts perfectly by itself, so each one's conductivity, as a mean over directions, was summed with an added scattering rate η of 0.1 to 0.5 eV (a Lorentzian's half width), and fitted to 1/(ρ + aη) + cη. The result is the cells' mean ρ, and the extrapolation is our own. The atoms are at rest, so it leaves out phonons, as well as grain boundaries, surfaces, spin–orbit coupling and localisation beyond the cell.", "structures found by": "Three supercells of different shapes each had 208 Cu sites. In each, 12 N atoms were put at random, but at least 2.45 Å apart, on images of one place. That place is the lowest that the learned potential PET-MAD found for a lone one, by relaxing it from 3 holes and points between neighbours. Each cell was shaken and relaxed on PET-MAD, and PBEsol then relaxed its atoms and its cell. The disorder is frozen in, and wasn't annealed. We didn't calculate whether the crystal would hold so much, or would hold it in this form, so a real film may instead have other defects, clusters or a second phase.", "our tests": "We compared about 680 of our results with about 3 defects for each 100 sites, in PBEsol, with the dilute limit by another method and program, which they needn't match exactly. In hosts with ample carriers, about 530 defects with no spin gave a median of 0.99 times that limit, with four fifths between 0.78 and 1.22 times, and all between 0.3 and 2.5. Another 70 weak scatterers, whose limit is under 5 µΩ·cm, gave 0.8 to 2.3 times, and 34 that were run with spin 0.2 to 1.9. In semimetals and other hosts with few carriers, 46 gave 0.1 to 3.3 times. That leaves out the cases that we call unresolved and ten whose guests lay in another place, and no larger amount was compared. The functionals share these errors, so their spread is no bound on them.", "lab check": "This method narrowly passed its lab check on crystals. r²SCAN (or PBEsol, for three with moments) was off by a factor of 1.32 on average, where our limit for passing is 1.35, against the measured residual resistivities of 21 crystals with 2 to 26% of vacancies or solutes. It gave 0.6 to 1.3 times the measured value, but 3.5 times for one nitride whose perfect crystal is unstable. It put in the right order all ten pairs that differ only in amount, and whose measured values differ by over 20%. None had interstitials or exchanged atoms, and none was of NiAl, TiN, Ru, Mo, Rh or Ir.", "results": {"r²SCAN": {"the residual resistivity, in µΩ·cm": 60.9, "the same from each cell alone, µΩ·cm": [66.3, 53.4, 62.9], "the same from η of 0.2 to 0.6 eV, µΩ·cm": 62.1, "the same for the perfect crystal, which should give zero, µΩ·cm": 0.0, "states at the Fermi level, per eV and atom": 0.3, "the perfect crystal's states there": 0.29}, "PBEsol": {"the residual resistivity, in µΩ·cm": 60.1, "the same from each cell alone, µΩ·cm": [65.5, 52.5, 62.3], "the same from η of 0.2 to 0.6 eV, µΩ·cm": 61.2, "the same for the perfect crystal, which should give zero, µΩ·cm": 0.0, "states at the Fermi level, per eV and atom": 0.32, "the perfect crystal's states there": 0.31}, "LDA": {"the residual resistivity, in µΩ·cm": 60.2, "the same from each cell alone, µΩ·cm": [65.5, 53.0, 62.3], "the same from η of 0.2 to 0.6 eV, µΩ·cm": 61.3, "the same for the perfect crystal, which should give zero, µΩ·cm": 0.0, "states at the Fermi level, per eV and atom": 0.32, "the perfect crystal's states there": 0.31}}, "the methods' range, as % of their mean": 1, "the resistivity over the number of defects for each 100 of all the sites, µΩ·cm": {"r²SCAN": 11, "PBEsol": 10, "LDA": 10}, "each element's rough share of the states at the Fermi level within the atoms' spheres, in r²SCAN, %": {"Cu": 93, "N": 7}, "the relaxed cells, in PBEsol": {"density, g/cm³": 8.99, "the perfect crystal's density, g/cm³": 9.32, "swelling over the perfect crystal with as many sites, % by volume (unsure by 0.5 points or more)": 5.0, "a guest's mean number of host atoms within 1.25 times its distance from the second nearest": {"Cu": 6.0}, "the largest principal strain of any cell against the perfect crystal, at equal volumes, % (unsure by up to 2 points)": 0.5, "rms move of the atoms from their sites, Å": 0.08, "shortest and typical distance from an atom of the first element to the nearest of the second, Å": {"N–N": [2.69, 3.33], "N–Cu": [1.85, 1.9], "Cu–Cu": [2.4, 2.48]}}, "the first cell": {"vectors, Å": [[3.623, -9.08, 9.042], [3.622, -7.263, -10.849], [12.679, 5.448, 0.001]], "atoms, Å": [["N", 10.87, -5.5, 0.05], ["N", 10.87, 0.04, 1.84], ["N", 7.32, -1.76, 3.62], ["N", 16.29, -5.45, -5.43], ["N", 10.87, -10.92, 1.79], ["N", 10.88, -3.58, -1.89], ["N", 5.39, -3.67, 3.61], ["N", 3.67, -7.3, 1.76], ["N", 9.1, -7.34, 3.6], ["N", 3.61, -1.8, 0.0], ["N", 10.86, -3.57, -9.0], ["N", 14.42, -1.82, 3.67], ["Cu", 16.29, -3.56, -9.06], ["Cu", 16.34, -5.36, -7.34], ["Cu", 16.29, -7.37, -5.33], ["Cu", 14.51, -10.91, -3.59], ["Cu", 16.31, -9.11, -3.56], ["Cu", 18.13, -7.28, -3.55], ["Cu", 14.5, -12.7, -1.89], ["Cu", 16.33, -10.88, -1.81], ["Cu", 18.12, -9.08, -1.8], ["Cu", 10.85, -5.5, -9.07], ["Cu", 12.78, -3.58, -9.03], ["Cu", 14.5, -1.77, -9.04], ["Cu", 8.95, -8.94, -7.22], ["Cu", 10.84, -7.13, -7.2], ["Cu", 12.67, -5.41, -7.19], ["Cu", 14.49, -3.56, -7.23], ["Cu", 9.02, -10.91, -5.3], ["Cu", 10.88, -9.09, -5.3], ["Cu", 12.68, -7.26, -5.36], ["Cu", 14.38, -5.42, -5.4], ["Cu", 16.29, -3.51, -5.41], ["Cu", 9.04, -12.73, -3.58], ["Cu", 10.86, -10.91, -3.58], ["Cu", 12.69, -9.1, -3.58], ["Cu", 14.48, -7.29, -3.58], ["Cu", 16.31, -5.45, -3.51], ["Cu", 9.03, -14.52, -1.81], ["Cu", 10.84, -12.73, -1.83], ["Cu", 12.68, -10.89, -1.83], ["Cu", 14.51, -9.08, -1.82], ["Cu", 16.31, -7.28, -1.8], ["Cu", 14.52, -10.75, 0.0], ["Cu", 16.33, -9.05, 0.0], ["Cu", 18.11, -7.27, -0.01], ["Cu", 5.37, -7.2, -9.03], ["Cu", 7.2, -5.45, -9.05], ["Cu", 8.94, -3.66, -9.07], ["Cu", 5.41, -8.99, -7.22], ["Cu", 7.2, -7.19, -7.2], ["Cu", 9.02, -5.45, -7.2], ["Cu", 10.87, -3.62, -7.08], ["Cu", 12.71, -1.75, -7.2], ["Cu", 14.49, 0.02, -7.23], ["Cu", 5.53, -10.88, -5.37], ["Cu", 7.21, -9.03, -5.39], ["Cu", 9.03, -7.24, -5.38], ["Cu", 10.87, -5.45, -5.39], ["Cu", 12.72, -3.58, -5.42], ["Cu", 14.49, -1.76, -5.42], ["Cu", 7.23, -10.89, -3.58], ["Cu", 9.03, -9.08, -3.6], ["Cu", 10.86, -7.3, -3.62], ["Cu", 12.69, -5.46, -3.62], ["Cu", 14.5, -3.6, -3.61], ["Cu", 7.23, -12.72, -1.8], ["Cu", 9.03, -10.92, -1.84], ["Cu", 10.85, -9.11, -1.85], ["Cu", 12.7, -7.3, -1.84], ["Cu", 14.51, -5.47, -1.81], ["Cu", 16.3, -3.64, -1.83], ["Cu", 7.23, -14.51, 0.0], ["Cu", 9.02, -12.74, -0.03], ["Cu", 10.84, -10.9, -0.13], ["Cu", 12.7, -9.06, -0.03], ["Cu", 14.53, -7.29, -0.01], ["Cu", 16.31, -5.49, -0.02], ["Cu", 12.79, -10.83, 1.85], ["Cu", 14.54, -9.03, 1.82], ["Cu", 16.33, -7.26, 1.8], ["Cu", 3.61, -7.21, -7.23], ["Cu", 5.39, -5.44, -7.23], ["Cu", 7.22, -3.76, -7.22], ["Cu", 5.41, -7.22, -5.4], ["Cu", 7.21, -5.45, -5.4], ["Cu", 9.02, -3.65, -5.4], ["Cu", 10.9, -1.75, -5.41], ["Cu", 12.69, 0.04, -5.42], ["Cu", 5.43, -9.06, -3.6], ["Cu", 7.22, -7.27, -3.62], ["Cu", 9.02, -5.47, -3.64], ["Cu", 10.87, -3.6, -3.78], ["Cu", 12.72, -1.76, -3.64], ["Cu", 14.49, 0.02, -3.62], ["Cu", 5.43, -10.91, -1.8], ["Cu", 7.22, -9.1, -1.83], ["Cu", 9.01, -7.3, -1.85], ["Cu", 10.85, -5.57, -1.94], ["Cu", 12.8, -3.63, -1.86], ["Cu", 14.5, -1.79, -1.85], ["Cu", 7.22, -10.93, -0.03], ["Cu", 9.01, -9.12, -0.06], ["Cu", 10.86, -7.4, -0.07], ["Cu", 12.8, -5.5, 0.0], ["Cu", 14.5, -3.67, -0.04], ["Cu", 7.21, -12.74, 1.81], ["Cu", 8.94, -10.95, 1.79], ["Cu", 10.9, -9.0, 1.8], ["Cu", 12.73, -7.28, 1.82], ["Cu", 14.52, -5.48, 1.81], ["Cu", 16.34, -3.77, 1.77], ["Cu", 12.73, -9.05, 3.65], ["Cu", 14.52, -7.24, 3.63], ["Cu", 16.33, -5.48, 3.62], ["Cu", 3.61, -5.44, -5.42], ["Cu", 5.39, -3.65, -5.41], ["Cu", 7.25, -1.83, -5.32], ["Cu", 3.62, -7.24, -3.61], ["Cu", 5.42, -5.44, -3.62], ["Cu", 7.22, -3.64, -3.61], ["Cu", 9.06, -1.77, -3.64], ["Cu", 10.9, 0.05, -3.62], ["Cu", 12.69, 1.83, -3.62], ["Cu", 5.43, -7.27, -1.86], ["Cu", 7.23, -5.46, -1.85], ["Cu", 8.96, -3.63, -1.87], ["Cu", 10.87, -1.68, -1.85], ["Cu", 12.7, 0.04, -1.84], ["Cu", 5.44, -9.12, -0.05], ["Cu", 7.23, -7.3, -0.06], ["Cu", 8.95, -5.48, -0.04], ["Cu", 10.86, -3.53, 0.07], ["Cu", 12.69, -1.8, -0.06], ["Cu", 14.49, 0.02, -0.08], ["Cu", 5.44, -10.94, 1.8], ["Cu", 7.22, -9.15, 1.77], ["Cu", 9.01, -7.33, 1.68], ["Cu", 10.91, -5.47, 1.94], ["Cu", 12.69, -3.67, 1.81], ["Cu", 14.38, -1.85, 1.68], ["Cu", 7.21, -10.94, 3.63], ["Cu", 9.02, -9.23, 3.65], ["Cu", 11.01, -7.27, 3.67], ["Cu", 12.72, -5.47, 3.66], ["Cu", 14.5, -3.76, 3.65], ["Cu", 12.71, -7.26, 5.45], ["Cu", 14.51, -5.47, 5.45], ["Cu", 16.32, -3.68, 5.47], ["Cu", 14.49, 1.8, -5.42], ["Cu", 3.61, -3.65, -3.63], ["Cu", 5.42, -1.85, -3.6], ["Cu", 7.26, -0.01, -3.59], ["Cu", 3.63, -5.45, -1.86], ["Cu", 5.45, -3.65, -1.85], ["Cu", 7.24, -1.8, -1.84], ["Cu", 9.05, 0.04, -1.83], ["Cu", 10.89, 1.84, -1.82], ["Cu", 12.67, 3.63, -1.81], ["Cu", 3.64, -7.27, -0.15], ["Cu", 5.46, -5.46, -0.07], ["Cu", 7.25, -3.64, -0.05], ["Cu", 9.02, -1.8, -0.04], ["Cu", 10.86, 0.04, -0.1], ["Cu", 12.69, 1.85, -0.04], ["Cu", 5.57, -7.31, 1.78], ["Cu", 7.26, -5.47, 1.76], ["Cu", 9.07, -3.65, 1.8], ["Cu", 10.88, -1.89, 1.82], ["Cu", 12.78, 0.06, 1.74], ["Cu", 5.45, -9.14, 3.64], ["Cu", 7.17, -7.31, 3.65], ["Cu", 9.08, -5.42, 3.67], ["Cu", 10.88, -3.69, 3.68], ["Cu", 12.53, -1.87, 3.68], ["Cu", 14.48, 0.09, 3.62], ["Cu", 5.42, -10.91, 5.41], ["Cu", 7.22, -9.11, 5.45], ["Cu", 9.05, -7.27, 5.54], ["Cu", 10.9, -5.45, 5.48], ["Cu", 12.68, -3.67, 5.49], ["Cu", 14.51, -1.84, 5.58], ["Cu", 10.88, -7.26, 7.23], ["Cu", 12.71, -5.45, 7.23], ["Cu", 14.5, -3.65, 7.26], ["Cu", 1.8, -3.63, -1.85], ["Cu", 3.62, -1.83, -1.92], ["Cu", 5.44, 0.0, -1.82], ["Cu", 3.63, -3.72, -0.07], ["Cu", 5.53, -1.81, -0.03], ["Cu", 7.24, 0.02, -0.05], ["Cu", 9.06, 1.85, -0.05], ["Cu", 10.88, 3.66, -0.02], ["Cu", 3.61, -5.38, 1.74], ["Cu", 5.45, -3.67, 1.7], ["Cu", 7.27, -1.8, 1.71], ["Cu", 8.96, 0.05, 1.78], ["Cu", 10.87, 1.95, 1.81], ["Cu", 3.72, -7.31, 3.75], ["Cu", 5.47, -5.57, 3.67], ["Cu", 7.36, -3.75, 3.64], ["Cu", 9.21, -1.86, 3.68], ["Cu", 10.85, 0.01, 3.75], ["Cu", 5.45, -7.3, 5.49], ["Cu", 7.25, -5.46, 5.51], ["Cu", 9.08, -3.67, 5.5], ["Cu", 10.87, -1.86, 5.52], ["Cu", 5.41, -9.07, 7.23], ["Cu", 7.23, -7.26, 7.25], ["Cu", 9.06, -5.45, 7.25], ["Cu", 1.69, -1.78, -0.02], ["Cu", 3.61, 0.12, 0.0], ["Cu", 5.42, 1.82, -0.04], ["Cu", 1.8, -3.59, 1.76], ["Cu", 3.57, -1.71, 1.9], ["Cu", 5.42, 0.06, 1.79], ["Cu", 3.5, -3.59, 3.61], ["Cu", 3.62, -5.46, 5.5], ["Cu", 3.63, -7.28, 7.26], ["Cu", 19.91, -10.87, -1.82]]}, "run_times": ["relaxations with the learned potential PET-MAD, and not DFT, 5 runs (59 to 220 atoms): 26 to 65 s each on 4 vCPUs (AMD EPYC).", "PBEsol relaxation, in VASP, 4 runs (208 to 220 atoms): 1,709 to 7,421 s each on 32 vCPUs (AMD EPYC).", "r²SCAN single point with optical matrix elements, in VASP, 6 runs (208 to 220 atoms): 2,361 to 6,056 s each on 32 vCPUs (AMD EPYC, Intel Xeon).", "PBEsol single point with optical matrix elements, in VASP, 6 runs (208 to 220 atoms): 2,373 to 6,190 s each on 32 vCPUs (AMD EPYC).", "LDA single point with optical matrix elements, in VASP, 6 runs (208 to 220 atoms): 1,741 to 7,048 s each on 32 vCPUs (AMD EPYC, Intel Xeon)."]}